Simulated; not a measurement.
{"formula": "BiTeO4", "space_group": "Cc", "property": "spontaneous polarisation and its reversal", "method": {"name": "r²SCAN, by the Berry phase along a path from a relaxed non-polar structure, at 0 K", "program": "The DFT code, with our own scripts for that structure, the path, the branch and the barrier", "known_error": "No measurement tests this route's polarisation, but those of 22 ferroelectric phases were typically 28% from the measured ones in our tests."}, "notes": ["The polarisation by this route is the change from the reference, a non-polar structure halfway to the reversed crystal, on the one branch that the Berry phase follows over 11 points of a path from there to the crystal, which are interpolated and not relaxed. It is the charge that this route carries, and one that moves other atoms, or turns whole molecules, can give another size or the opposite sign.", "The components add as vectors along the cell's oblique axes, and so aren't projections.", "The reference was relaxed with its symmetry held, and is given with its own axes, origin and order of sites.", "The ideal field comes from the path's steepest slope of the energy against the polarisation, with the whole crystal turning over at once. Real crystals switch at far lower fields, by moving the walls between domains, if they don't break down first.", "The search went on to far references, which take a large shear, or a shift of over 1.2 Å for some atom or 0.56 Å as a root mean square.", "Of six far references that were found, DFT was given only the two that a learned potential, PET-OMat, chose after relaxing each itself. No value here is the potential's.", "Where a cation has a lone pair, as Pb, Bi and Sn can, r²SCAN can greatly overstate the polar distortion, as it did in PbTiO₃ and Sn₂P₂S₆.", "Spin–orbit coupling, which the path leaves out, may narrow the gap along it, and if it closes the gap the polarisation doesn't hold.", "The remaining notes are on the crystal's structure and ground state.", "With spin–orbit coupling a gap in r²SCAN is usually too narrow, so it needn't be nearer the real one than the gap without."], "caution": "Some of these results are doubtful; see the notes after them.", "structure": {"cell": {"a": 12.84, "b": 5.606, "c": 10.297, "beta": 114.69}, "sites": [["Bi", "4a", 0, 0.0352, 0], ["Bi", "4a", 0.2248, 0.4554, 0.5849], ["Te", "4a", 0.0027, 0.4919, 0.239], ["Te", "4a", 0.2727, 0.0803, 0.8569], ["O", "4a", 0.0747, 0.2796, 0.4003], ["O", "4a", 0.1034, 0.2648, 0.8593], ["O", "4a", 0.1056, 0.3786, 0.16], ["O", "4a", 0.1845, 0.101, 0.6517], ["O", "4a", 0.3165, 0.3961, 0.8394], ["O", "4a", 0.3933, 0.0912, 0.3226], ["O", "4a", 0.4032, 0.2546, 0.626], ["O", "4a", 0.4291, 0.2161, 0.0873]], "relaxed_in": "r²SCAN", "starting_structure": "a calculated one from the Materials Project"}, "values": {"spontaneous_polarisation_μC_per_cm2": null, "switching_barrier_upper_bound_meV_per_atom": 373, "polar_well_depth_upper_bound_meV_per_atom": 235, "ideal_switching_field_upper_bound_MV_per_cm": 188, "polarisation_by_this_route_μC_per_cm2": 102, "its_components_along_the_axes_μC_per_cm2": {"a": 30.1, "c": 111}, "quanta_between_branches_μC_per_cm2": {"a": 61.1, "c": 49.0}, "shifts_along_the_polarisation_Å": {"Bi1": 0.97, "Bi2": 0.06, "Te1": 0.96, "Te2": 0.08, "O1": 0.33, "O2": 0.02, "O3": 0.39, "O4": 0.3, "O5": -0.07, "O6": -0.84, "O7": -0.07, "O8": -0.07}, "reference_band_gap_eV": 0.16, "reference_energy_above_the_crystal_meV_per_atom": 235, "reference_structure": {"space_group": "C2/c", "cell": {"a": 14.143, "b": 5.885, "c": 10.239, "beta": 121.08}, "sites": [["Bi", "8f", 0.1499, 0.0096, 0.4141], ["Te", "8f", 0.1151, 0.4123, 0.1467], ["O", "8f", 0.0335, 0.4361, 0.9169], ["O", "8f", 0.0614, 0.1237, 0.1469], ["O", "8f", 0.2066, 0.345, 0.3753], ["O", "8f", 0.2404, 0.305, 0.1296]]}}, "ground_state": {"method": "r²SCAN", "program": "dft", "energy_above_hull_meV_per_atom": 0, "magnetic_order": "none"}, "notes_on_the_results": {"notes": ["The polarisation is given as this route's and not as the crystal's, since a path with a barrier of over 300 meV per atom doesn't show that a field could reverse the crystal.", "The shifts of the crystal's sites run from the reference to the crystal, and are measured from the mean of the O atoms. The largest shift in any direction is 1.37 Å, of O.", "The path has a hump, 52% of the way from the crystal to the reference. It may be far smaller or absent on a better path, and another route could be easier. Without the hump, the barrier would be the reference's own height.", "The path has a gap at every point that was calculated.", "Another reference, in space group C2/c, lies 235 meV per atom above the crystal, so the polar well is at most that deep. It gives no polarisation, since it has no gap, or one under 0.15 eV, in r²SCAN (whose gaps are usually too narrow).", "A far one, in space group C2/c, lies 245 meV per atom above the crystal. It gives no polarisation, since the electrons' state and its Berry phase couldn't be followed smoothly to it.", "A far one, in space group C2/m, lies 322 meV per atom above the crystal. It gives no polarisation, since it has no gap, or one under 0.15 eV, in r²SCAN (whose gaps are usually too narrow).", "The remaining notes are on the crystal's structure and ground state.", "Without spin–orbit coupling, a wide gap in r²SCAN of an oxide of Bi is typically within about 10% of the measured edge of absorption."]}, "run_times": {"this_property": ["r²SCAN relaxation, 11 runs (24 atoms): from 11 s (60 k-points, 2 steps) to 28 s (30 k-points, 19 steps) on 16 vCPUs (AMD EPYC), summing to 3.4 min.", "r²SCAN single point, 2 runs (24 atoms): 11 s (108 k-points) and 12 s (120 k-points) on 16 vCPUs (AMD EPYC).", "r²SCAN single point (12 atoms, 216 k-points): 22 s on 4 vCPUs (AMD EPYC).", "r²SCAN single point with band energies, 11 runs: from 8 s (12 atoms, 135 k-points, bands at 67 k-points) to 34 s (24 atoms, 64 k-points, bands at 146 k-points) on 16 vCPUs (AMD EPYC), summing to 2.9 min.", "r²SCAN single point with band energies (12 atoms, 135 k-points, bands at 17 k-points): 17 s on 4 vCPUs (AMD EPYC).", "r²SCAN single point with Berry-phase polarisation, 39 runs (24 atoms, 5×5×5 k-mesh): 74 s to 3.9 min each on 16 vCPUs (AMD EPYC), summing to 67 min.", "The learned potential PET-OMat, screening of polarisation-switching paths (24 atoms, 6 paths): 45 s on 4 vCPUs (AMD EPYC).", "r²SCAN single point with Berry-phase polarisation, stopped by an error, 2 runs (24 atoms, 5×5×5 k-mesh): 42 to 58 s each on 16 vCPUs (AMD EPYC).", "Together these used 20 vCPU-hours."]}}